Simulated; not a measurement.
{"formula": "Ba2AlSn3", "space_group": "Cm", "property": "optical response and colour of a metal", "method": {"name": "r²SCAN", "program": "dft", "known_error": "In our tests on 21 metals, its reflectance near 633 nm missed the measured one by 4 percentage points in the median, but by 19 to 28 in copper, TiN and AuAl₂, and in an earlier test by 38 in VN."}, "notes": ["The spectrum is that of independent particles, without local fields or spin–orbit coupling. The free electrons' damping isn't calculated, but taken as 0.1 eV. The transitions between bands are smeared by 0.1 eV, and their lifetimes, which would smooth peaks and dips, are left out.", "A reflectance is a flat surface's at normal incidence, and the colour is that of its mirror reflection in daylight. They and ε are means over polarisations. The film is free-standing and has that mean ε, and the sunlight is AM1.5G. The sphere is far smaller than the wavelength, and a value for a range is a mean over photon energy.", "The lowest plasmon is taken as the first energy at which ε₁ rises through zero with an ε₂ under 2, or under 5 if that zero is sharp. The strongest peak of energy loss can lie far higher. Over 8 eV ε₁ often grazes zero, so the plasmon can be many eV wide, and another zero could have counted. Its energy hasn't been tested against measurement."], "structure": {"cell": {"a": 13.6, "b": 4.664, "c": 8.09, "beta": 126.39}, "sites": [["Ba", "2a", 0, 0, 0], ["Ba", "2a", 0.4943, 0, 0.5012], ["Al", "2a", 0.2094, 0, 0.8815], ["Sn", "2a", 0.2876, 0, 0.6367], ["Sn", "2a", 0.6994, 0, 0.3698], ["Sn", "2a", 0.7792, 0, 0.1043]], "relaxed_in": "r²SCAN", "starting_structure": "a calculated one from the Alexandria database"}, "values": {"unscreened_plasma_energy_of_free_electrons_eV": 2.68, "least_unscreened_plasma_energy_over_polarisations_eV": 2.38, "polarisation_of_plasmon_and_onset": "in the direction in which the crystal conducts best", "lowest_plasmon_eV": 10.54, "interband_onset_eV": null, "reflectance_percent": {"450 nm": 47, "550 nm": 44, "633 nm": 44, "650 nm": 45}, "permittivity_at_633_nm": {"ε1": 9.6, "ε2": 17}, "interband_ε2": {"0.5 eV": 13, "0.75 eV": 11, "1 eV": 9.1, "1.25 eV": 8.2, "1.5 eV": 11, "2 eV": 16, "3 eV": 16, "5 eV": 6.5}, "colour_CIELAB": {"L*": 73, "a*": 0, "b*": -3, "C*": 3}, "sunlight_absorbed_by_an_opaque_piece_percent": 57, "daylight_through_a_10_nm_film_percent": 26, "width_of_hyperbolic_range_eV": 0.0, "absorption_of_a_small_sphere_in_water_um2_per_um3": {"400 to 700 nm": 11, "700 to 1350 nm": 4.7}, "mean_interband_ε2_from_800_to_2500_nm": 10}, "ground_state": {"method": "r²SCAN", "program": "dft", "energy_above_hull_meV_per_atom": 37, "magnetic_order": "none"}, "notes_on_the_results": {"notes": ["The free electrons' plasma energy is 2.68 eV (2.8 along b, 2.8 at 51° from a and 2.4 at 14° from c). The plasmon is given for light polarised in the direction in which the crystal conducts best. That polarisation's ε₁ first rises through zero at 0.59 eV, but with an ε₂ of 12 that is too damped to count as a plasmon. The lowest zero that is sharp, or has little loss, is the plasmon at 10.54 eV.", "Up to 8 eV, the mean ε₂ of the transitions between bands has local peaks of 15 at 0.6 eV and 18 at 2.4 eV. For light polarised in the direction in which the crystal conducts best, the ε₂ of the transitions between bands is already over 1 at 0.3 eV, the lowest energy that is looked at, so no onset is given. A clear window, in which it stays under 1 just above the plasmon, is looked for only where the plasmon lies under 5 eV.", "At 633 nm, by axis, ε is 8.2 + 9.1i nearly perpendicular to the bc plane, 9.8 + 21i at 4° from c and 11 + 20i along b. Depending on the polarisation, the reflectance runs from 35 to 49%, a contrast of 15 points by the unrounded values.", "Between 0.5 and 5 eV, a small sphere of it in water absorbs with its most prominent peak at 0.92 eV, where its cross-section for each volume is 5.7 μm² per μm³ and ε is 0.64 + 7.8i for the polarisation that absorbs most. By 5 eV that cross-section has risen further, to 87. The sphere's plasmon needs ε₁ near −3.5 and a small ε₂.", "From 2.90 eV to 4.55 eV, ε₁ is negative for one polarisation and positive for another, and that is the widest of several such stretches. But to count as hyperbolic it has to be larger in size than ε₂ in both, and no such range is 0.05 eV wide. Within that stretch it comes nearest at 3.65 eV, where ε is −7.0 + 13i along b and 5.7 + 11i perpendicular to the bc plane."]}, "run_times": {"this_property": ["r²SCAN single point with independent-particle optics (6 atoms, 288 k-points, 144-point k-mesh for the optics, 99 bands, k·p interpolation between the k-points): 2.0 min on 4 vCPUs (AMD EPYC)."]}}